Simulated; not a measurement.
{"formula": "AgRuO3", "space_group": "R-3", "property": "effective masses", "method": {"name": "r²SCAN without spin–orbit coupling or phonons, as the bare bands' conductivity masses, averaged over each edge's carriers at 300 K", "program": "The DFT code and BoltzTraP2 26.3.1", "known_error": "We have no test on magnets or on bands as narrow as its electrons', whose masses depend strongly on the functional, and whose real carriers often hop as small polarons."}, "notes": ["A carrier's mass is the harmonic mean over directions.", "The distance to the next band is the least at one k-point, among the states within 0.1 eV of the edge.", "The moments are held in their order, which a real crystal may have lost at 300 K. Another order, even of nearly the same energy, can halve or double a heavy mass.", "Coordinates of k are in the reciprocal axes of the conventional cell.", "The remaining notes are on the crystal's structure and ground state.", "r²SCAN can choose the wrong magnetic order, or give one to a crystal that really has none."], "caution": "Some of these results are doubtful; see the notes after them.", "values": {"electron_mass_mₑ": 4.5, "electron_masses_by_direction_mₑ": {"in the ab plane": 5.5, "along c": 3.3}, "electron_density_of_states_mass_mₑ": 12, "effective_density_of_conduction_states_at_300_K_per_cm3": 1e+21, "conduction_bottom_at": "Γ", "distance_to_the_next_conduction_band_of_its_spin_eV": 0.06, "hole_mass_mₑ": 1.3, "hole_masses_by_direction_mₑ": {"in the ab plane": 0.86, "along c": 27}, "hole_density_of_states_mass_mₑ": 4.9, "effective_density_of_valence_states_at_300_K_per_cm3": 2.7e+20, "valence_top_at": "near k = (0.32, 0.33, 0.39)", "distance_to_the_next_valence_band_of_its_spin_eV": 0.53}, "structure": {"cell": {"a": 5.244, "c": 15.988}, "sites": [["Ag", "6c", 0, 0, 0.1382], ["Ru", "6c", 0, 0, 0.3377], ["O", "18f", 0.0065, 0.3843, 0.9334]], "relaxed_in": "r²SCAN", "starting_structure": "a calculated one from the Open Quantum Materials Database"}, "ground_state": {"method": "r²SCAN", "program": "dft", "energy_above_hull_meV_per_atom": 0, "magnetic_order": "antiferromagnetic"}, "notes_on_the_results": {"notes": ["HSE06 puts the conduction bottom near k = (0.3, 0.34, 0.05), so the electrons' masses may differ from these.", "HSE06 puts the valence top near k = (0.3, 0.34, 0.05), so the holes' masses may differ from these.", "The gap of these bands, 0.57 eV, is well under HSE06's, 1.61, but HSE06 can overstate the gaps of such compounds, so either may be the nearer.", "The real crystal may be a metal, without these band edges.", "The remaining notes are on the crystal's structure and ground state.", "Without a U, the gap in r²SCAN of a compound with moments on an open d shell can be several times too narrow.", "The ground state leaves out spin–orbit coupling, which is strong on Ru, and can change or remove the moments, and with them the order and any gap."]}, "run_times": {"this_property": ["r²SCAN single point with band energies, 5 runs (10 atoms, 320 k-points, spin-polarised): from 14 s (bands at 78 k-points) to 29 s (bands at 320 k-points) on 16 vCPUs (AMD EPYC), summing to 2.1 min.", "r²SCAN single point with band energies (10 atoms, 320 k-points, bands at 1 k-point, spin-polarised): 21 s on 4 vCPUs (AMD EPYC).", "BoltzTraP2, band interpolation and Boltzmann transport (10 atoms, 10 bands, 577 irreducible k-points): 16 s on 4 vCPUs (AMD EPYC).", "Together these used 36 vCPU-minutes."]}}